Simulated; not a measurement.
{"formula": "Ta2Fe5AlB2", "space_group": "P4/mbm", "property": "orbital make-up of the electronic states", "method": {"name": "r²SCAN, with Löwdin's projections of the states", "program": "our DFT code", "known_error": "In our tests on 61 crystals, our DFT code and VASP agreed within 0.05 eV on a centre and 1 point on a share nine times in ten, but another choice of orbitals often changes a share by 10 to 60% of itself, and typically moves a centre by 0.1 eV, or by 0.3 for an early metal's d and 0.7 for a metal's p."}, "notes": ["Our DFT code projects the states on free atoms' orbitals, made orthogonal by Löwdin's method, and our own script averages over energy, so counts and shares are approximate.", "A shell's centre is the mean energy of the middle 80% of its filled states, over all its element's atoms, and its marks are the means around their 10% and 90% points. Its count includes its share of the bonds, so a formally empty shell has one too.", "Energies are from the Fermi level, and states are counted down to −12 eV, or −17 for Ta 5d, Al 3p and B 2p. A shell may have gaps between its marks, so its centre is a mean and needn't be a level. Weight in a distant band can pull a mark far out, and the centre too.", "Densities of states are of both spins, and are converged to about 5%, except beside narrow peaks and in dips. Those at the Fermi level are averaged over about 0.1 eV, so beside a steep edge they take in its tail.", "The rest of the states lies in shells that aren't named, such as most elements' outer s, or in no orbital, as between the atoms. Most metals' empty p shells aren't projected on, so their neighbours' counts and shares take in part of that weight.", "These states are calculated without spin–orbit coupling, which would split Ta 5d.", "The remaining notes are on the crystal's structure and ground state.", "r²SCAN puts the magnetic metals Cr, Fe and Co too low in energy beside many of their compounds, so one that has been made can seem unstable, most of all where that element is among its competing phases."], "caution": "The crystal's structure or ground state is in some doubt; see the notes after the results.", "values": {"filled_shells": {"Ta 5d": {"electrons_per_atom": 3.9, "centre_eV": -3.08, "lower_mark_eV": -6.2, "upper_mark_eV": -1.1}, "Fe 3d": {"electrons_per_atom": 7.0, "centre_eV": -1.89, "lower_mark_eV": -4.4, "upper_mark_eV": -0.5}, "Al 3p": {"electrons_per_atom": 2.4, "centre_eV": -3.53, "lower_mark_eV": -6.9, "upper_mark_eV": -1.4}, "B 2p": {"electrons_per_atom": 2.7, "centre_eV": -4.33, "lower_mark_eV": -6.7, "upper_mark_eV": -2.0}}, "states_at_the_fermi_level_per_eV_per_atom": 0.34, "mean_states_per_eV_per_atom_in_ranges_from_the_fermi_level": {"−1.5 to 0 eV": 1.24, "−0.3 to 0 eV": 0.58, "0 to 0.3 eV": 0.34, "0 to 1.5 eV": 0.52}, "shares_at_the_fermi_level_percent": {"Fe 3d": 82, "Ta 5d": 6, "B 2p": 3, "Al 3p": 2, "the rest": 8}, "states_at_the_fermi_level_per_eV_per_atom_of_its_element": {"Ta 5d": 0.1, "Fe 3d": 0.56, "Al 3p": 0.056, "B 2p": 0.048}}, "structure": {"cell": {"a": 8.608, "c": 2.899}, "sites": [["Ta", "4g", 0.1775, 0.6775, 0], ["Fe", "2c", 0, 0.5, 0.5], ["Fe", "8j", 0.0681, 0.2201, 0.5], ["Al", "2a", 0, 0, 0], ["B", "4g", 0.3785, 0.8785, 0]], "relaxed_in": "r²SCAN", "starting_structure": "a calculated one from the Alexandria database"}, "ground_state": {"method": "r²SCAN", "program": "our DFT code", "energy_above_hull_meV_per_atom": 138, "magnetic_order": "ferromagnetic", "kind_of_order_is_decided_in_this_method": false}, "notes_on_the_results": {"notes": ["Within 1.5 eV of the Fermi level the density of states, per eV and atom and averaged over about 0.1 eV, is highest (1.72) at −1.45 eV. It stays above half of that from −1.88 to −0.28 eV, which reaches beyond those 1.5 eV. Within 1.5 eV of the Fermi level it is lowest (0.22) at +0.50 eV.", "The remaining notes are on the crystal's structure and ground state.", "The magnetic order is undecided, since the lowest states are too close to rank with confidence. DFT often gives a metal weak moments that the real one lacks, so this one's may not be real."]}, "run_times": {"this_property": ["Our DFT code, r²SCAN single point with density of states (20 atoms, 192 k-points, 1,472-point k-mesh for the density of states, spin-polarised): 79 s on 16 vCPUs (AMD EPYC)."]}}